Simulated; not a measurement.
{"formula": "Ti4N3", "space_group": "I4/mmm", "property": "plasma frequency and Fermi velocity", "method": {"name": "r²SCAN", "program": "The DFT code and BoltzTraP2 26.3.1", "known_error": "In our tests on 28 metals, its plasma frequencies missed the measured ones by 13% in the median and were mostly too high, most of all in the magnets Fe and FeSn, at 1.7 and 2.6 times the measured."}, "notes": ["BoltzTraP2 interpolated the bands from 278 irreducible k-points. The sums over the Fermi surface are at 300 K, without spin–orbit coupling. The plasma frequency is Drude's, unscreened. All electrons are taken to have one mean free path λ, which isn't calculated. Correlations that make electrons heavier are left out."], "caution": "The crystal's structure or ground state is in some doubt; see the notes after the results.", "structure": {"cell": {"a": 4.207, "c": 8.501}, "sites": [["Ti", "4c", 0, 0.5, 0], ["Ti", "4e", 0, 0, 0.2351], ["N", "2a", 0, 0, 0], ["N", "4d", 0, 0.5, 0.25]], "relaxed_in": "r²SCAN", "starting_structure": "a calculated one from the Alexandria database"}, "values": {"plasma_frequency_eV": 3.82, "rms_fermi_velocity_1e5_m_per_s": 3.35, "resistivity_times_mean_free_path_1e-16_ohm_m2": 13.2, "lowest_plasma_frequency_eV": 3.42, "highest_plasma_frequency_eV": 4.01, "resistivity_times_mean_free_path_along_best_axis_1e-16_ohm_m2": 12.0, "resistivity_times_mean_free_path_along_worst_axis_1e-16_ohm_m2": 16.7}, "ground_state": {"method": "r²SCAN", "program": "dft", "energy_above_hull_meV_per_atom": 42, "magnetic_order": "none"}, "notes_on_the_results": {"notes": ["The plasma frequency is 4.01 eV in the ab plane and 3.42 along c, with a root mean square of 3.82. On their own k-mesh, these sums have 0.53 states per eV and atom at the Fermi level.", "The resistivity times λ is 12.0 × 10⁻¹⁶ Ω m² in the ab plane and 16.7 along c, with a harmonic mean of 13.2.", "The remaining notes are on the crystal's structure and ground state.", "Another structure of this formula, one from Alexandria in space group Cmmm, lies 28 meV per atom below the crystal."]}, "run_times": {"this_property": ["r²SCAN single point with band energies, 3 runs (7 atoms, 600 k-points): from 10 s (bands at 100 k-points) to 13 s (bands at 320 k-points) on 4 vCPUs (AMD EPYC), summing to 34 s.", "BoltzTraP2, band interpolation and Boltzmann transport, 2 runs (7 atoms, 3 bands): 6 s (278 irreducible k-points) and 7 s (100 irreducible k-points) on 4 vCPUs (AMD EPYC).", "Together these used 3.1 vCPU-minutes."]}}